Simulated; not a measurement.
{"formula": "BaPr2CuO5", "space_group": "P4/mbm", "property": "relaxed structure and formation energy", "method": {"name": "r²SCAN+U (U = 3 eV on Cu)", "program": "our DFT code", "known_error": "On oxides, oxysalts and halides of mono- and divalent Cu in our tests, each left out of the fit of its elements' energies, it missed measured formation enthalpies by 0.02 eV per atom on average. Its competing phases and elements may have used one too. Put on one zero, their energies agreed within 0.13 meV per atom in nine of ten, but about one magnetic run in fifty ended in another state."}, "notes": ["A learned potential took the relaxation's first steps, and DFT finished it. No distortion of lower symmetry was looked for, except any that an order of spins or orbitals brings, so the crystal may be unstable against one.", "The hull is built from a list of measured and predicted phases of these elements, in the same method. Most of those were relaxed by a learned potential and then loosely by DFT, which in a few left the potential's cell as it was.", "The energies of the metals with a U, and of O₂, F₂ and Cl₂, each have a shift that is fitted to measured formation enthalpies.", "A label such as O1 counts that element's sites, in the structure's order.", "The formation energy is relative to bcc Ba, double hcp Pr, Cu's fitted energy and O₂'s fitted energy.", "Our list of phases has no other structure of this formula, so none was compared.", "Pr is calculated as trivalent, with its 4f electrons held in the core, so their moment and levels are left out. Its PAW file is pslibrary's, regenerated with an added f projector that was set by agreement with VASP.", "Holding 4f in the core leaves false steps in formation energy from one lanthanide to the next. In our tests against measurement, and relative to La₂O₃, the sesquioxides in plain r²SCAN are bound too weakly by 0.4 eV for each Pr, 0.25 for Nd and 0.1 for Sm, and too strongly by up to 0.1 for Tb to Er and 0.2 for Tm. Gd's and Lu's, with 4f in the valence, are 0.15 and 0.2 too weak on that scale. The steps are smaller in alloys. The energy above the hull mostly cancels these steps. A frozen 4f shell overstates the lanthanides' contraction. In our r²SCAN tests against measured cells, insulators' volumes were typically 2% too large with Pr or Nd and 1 to 2% too small with Dy to Tm, against 0.5% too large with Y, La or Lu. Pr's filled 4f level can really lie above the anions' bands, and narrow the gap greatly. Pr₂O₃'s measured optical gap is 3.9 eV (quoted by Boust et al., arXiv:2110.00400), while in our test HSE06 gave 5.3 with Pr's 4f shell frozen.", "In our tests on ten oxides and oxychlorides of divalent Cu, the gap in r²SCAN with a U missed measured ones by 0.4 eV on average, and was from 1.0 too narrow to 0.4 too wide.", "r²SCAN+U can choose the wrong magnetic order, or give one to a crystal that really has none."], "caution": "Some of these results are doubtful; see the notes after them.", "structure": {"cell": {"a": 6.776, "c": 5.857}, "sites": [["Ba", "2a", 0, 0, 0], ["Pr", "4h", 0.1722, 0.6722, 0.5], ["Cu", "2d", 0, 0.5, 0], ["O", "2b", 0, 0, 0.5], ["O", "8k", 0.3612, 0.8612, 0.2398]], "relaxed_in": "r²SCAN+U (U = 3 eV on Cu)", "before_relaxation": {"source": "a calculated one from the Materials Project", "space_group": "P4/mbm", "cell": {"a": 6.82, "c": 5.903}, "sites": [["Ba", "2a", 0, 0, 0], ["Pr", "4h", 0.1732, 0.6732, 0.5], ["Cu", "2d", 0, 0.5, 0], ["O", "2b", 0, 0, 0.5], ["O", "8k", 0.3614, 0.8614, 0.2419]]}}, "values": {"formation_energy_eV_per_atom": -2.899, "energy_above_hull_meV_per_atom": 0, "band_gap_eV": 2.04, "gap_is_direct": false, "least_direct_gap_eV": 2.76, "density_g_per_cm3": 6.95, "volume_Å3_per_atom": 14.94, "magnetic_order_without_4f_moments": "ferromagnetic", "kind_of_order_is_decided_in_this_method": false, "net_moment_without_4f_moments_μB_per_formula_unit": 1.0, "dimensions_of_bonding": 3, "is_polar": false, "nearest_neighbours_Å": {"Cu–O": 1.93, "Pr–O": 2.37, "Ba–O": 2.93}, "neighbours": {"Ba": "10 O (2 at 2.93 and 8 at 2.97 Å)", "Pr": "8 O (2 at 2.37, 2 at 2.51 and 4 at 2.61 Å)", "Cu": "4 O at 1.93 Å [CuO₄ square, angles 87 to 93°]", "O1": "4 Pr at 2.51 Å and 2 Ba at 2.93 Å", "O2": "1 Cu at 1.93 Å, 3 Pr (1 at 2.37 and 2 at 2.61 Å) and 2 Ba at 2.97 Å"}, "shortest_distances_of_other_pairs_Å": {"Pr–Pr": 3.3, "Pr–Cu": 3.36, "Ba–Cu": 3.39, "Ba–Pr": 3.86}, "lowest_mixture_of_other_formulas": [{"formula": "Pr2O3", "space_group": "Ia-3", "share_of_atoms": 0.556, "formation_energy_eV_per_atom": -3.637, "structure_is_from": "the Materials Project"}, {"formula": "BaCuO2", "space_group": "Cmcm", "share_of_atoms": 0.444, "formation_energy_eV_per_atom": -1.914, "structure_is_from": "the Materials Project"}], "energy_above_that_mixture_meV_per_atom": -28}, "notes_on_the_results": {"notes": ["The relaxed crystal is itself among the listed phases, one from the Materials Project, and the Materials Project or the COD lists a sample in its space group.", "The magnetic order is undecided, since the lowest states are too close to rank with confidence.", "The gap depends on the order: in r²SCAN+U and on the same k-points, another state, with opposed spins and no net moment, has a gap that is 0.13 eV wider.", "Occupations of the d shells' natural orbitals, out of 1 for each spin, with U = 3 eV on Cu: Cu, majority 1.00 × 2, 0.99 × 2, 0.97 and minority 1.00 × 2, 0.99, 0.96, 0.43.", "The electrons with a U may settle in several states, and this is the lowest that a search found in this cell.", "The band gap runs from the top of the valence bands at M in the majority spin to the bottom of the conduction bands at a point near k = (0.3, 0.26, 0.5) in the other. The least direct gap within one spin lies at a point near k = (0.21, 0.21, 0.3). Here k is in the reciprocal axes of the conventional cell."]}, "run_times": {"relaxation_and_ground_state": ["The learned potential PET-OMat, first guess at the structure, which DFT may not use (18 atoms): 9 s on 4 vCPUs (Intel Xeon).", "Our DFT code, r²SCAN+U single point, 15 runs: from 11 s (18 atoms, 36 k-points, light settings) to 75 s (36 atoms, 16 k-points, spin-polarised, light settings) on 4 vCPUs (AMD EPYC), summing to 8.0 min.", "Our DFT code, r²SCAN+U single point, 3 runs (spin-polarised): from 21 s (18 atoms, 192 k-points) to 77 s (36 atoms, 96 k-points) on 16 vCPUs (AMD EPYC), summing to 2.2 min.", "Our DFT code, r²SCAN+U search for the lowest filling of the orbitals, 2 runs (18 atoms, 3×3×3 k-mesh, spin-polarised, light settings): 13 to 20 s each on 4 vCPUs (AMD EPYC).", "Our DFT code, r²SCAN+U relaxation (18 atoms, 36 k-points, spin-polarised, 6 steps): 13 s on 16 vCPUs (AMD EPYC).", "Our DFT code, r²SCAN+U single point with band energies, 4 runs (18 atoms, 192 k-points, spin-polarised): from 17 s (bands at 10 k-points) to 25 s (bands at 44 k-points) on 16 vCPUs (AMD EPYC), summing to 81 s.", "Together these used 95 vCPU-minutes."]}}